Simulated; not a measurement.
{"formula": "LaVNiP2", "space_group": "I-4m2", "property": "relaxed structure and formation energy", "method": {"name": "r²SCAN", "program": "dft", "known_error": "On magnetic metals in our tests, it missed measured formation enthalpies by 0.08 eV per atom and volumes by 2% on average. Its competing phases and elements may have used any of our builds. Put on one zero, their energies agreed within 0.13 meV per atom in nine of ten, but about one magnetic run in fifty ended in another state."}, "notes": ["A learned potential took the relaxation's first steps, and DFT finished it. No distortion of lower symmetry was looked for, except any that an order of spins or orbitals brings, so the crystal may be unstable against one.", "The hull is built from a list of measured and predicted phases of these elements, in the same method. Most of those were relaxed by a learned potential and then loosely by DFT, which in a few left the potential's cell as it was.", "In our tests the cohesive energies of 22 transition metals missed by 0.4 eV per atom on average, and a compound carries its elements' errors in proportion.", "The states at the Fermi level are averaged over about 0.1 eV.", "Our list of phases has no other structure of this formula, so none was compared.", "r²SCAN can give a metal moments that are too large, or that the real one lacks, and can choose the wrong order."], "structure": {"cell": {"a": 3.852, "c": 11.727}, "sites": [["La", "2a", 0, 0, 0], ["V", "2c", 0, 0.5, 0.25], ["Ni", "2d", 0, 0.5, 0.75], ["P", "4e", 0, 0, 0.3592]], "relaxed_in": "r²SCAN", "before_relaxation": {"source": "a calculated one from the Alexandria database", "space_group": "I-4m2", "cell": {"a": 3.859, "c": 11.64}, "sites": [["La", "2a", 0, 0, 0], ["V", "2c", 0, 0.5, 0.25], ["Ni", "2d", 0, 0.5, 0.75], ["P", "4e", 0, 0, 0.3611]]}}, "values": {"formation_energy_eV_per_atom": -1.123, "energy_above_hull_meV_per_atom": 103, "cohesive_energy_eV_per_atom": 5.13, "band_gap_eV": 0.0, "states_at_fermi_level_per_eV_per_atom": 0.31, "unenhanced_sommerfeld_coefficient_mJ_per_K2_per_mol_of_atoms": 0.73, "density_g_per_cm3": 5.93, "volume_Å3_per_atom": 17.4, "magnetic_order": "ferromagnetic", "kind_of_order_is_decided_in_this_method": true, "net_moment_μB_per_formula_unit": 1.98, "dimensions_of_bonding": 3, "is_polar": false, "nearest_neighbours_Å": {"Ni–P": 2.31, "V–P": 2.31, "La–P": 3.18}, "neighbours": {"La": "8 P at 3.18 Å, 4 V at 3.51 Å, 4 Ni at 3.51 Å and 4 La at 3.85 Å [LaP₈ cube]", "V": "4 P at 2.31 Å, 4 Ni at 2.72 Å and 4 La at 3.51 Å [VP₄ tetrahedron]", "Ni": "4 P at 2.31 Å, 4 V at 2.72 Å and 4 La at 3.51 Å [NiP₄ tetrahedron]", "P": "2 V at 2.31 Å, 2 Ni at 2.31 Å and 4 La at 3.18 Å"}, "shortest_distances_of_other_pairs_Å": {"V–V": 3.85, "Ni–Ni": 3.85}, "lowest_mixture_of_other_formulas": [{"formula": "VNiP", "space_group": "Pnma", "share_of_atoms": 0.6, "formation_energy_eV_per_atom": -0.829, "structure_is_from": "the Materials Project"}, {"formula": "LaP", "space_group": "Fm-3m", "share_of_atoms": 0.4, "formation_energy_eV_per_atom": -1.823, "structure_is_from": "the Materials Project"}], "energy_above_that_mixture_meV_per_atom": 103}, "notes_on_the_results": {"notes": ["Through its 8 P, La shares faces with 4 La, edges with 4 La, 4 V and 4 Ni, and corners with 8 V and 8 Ni. Through its 4 P, V shares edges with 4 La and 4 Ni, and corners with 8 La and 4 V (V–P–V 113°). Through its 4 P, Ni shares edges with 4 La and 4 V, and corners with 8 La and 4 Ni (Ni–P–Ni 113°).", "The formation energy is relative to double hcp La, bcc V, ferromagnetic fcc Ni and black P (measured enthalpies usually start from red P or else from white P, which lies higher)."]}, "run_times": {"relaxation_and_ground_state": ["The learned potential PET-OMat, first guess at the structure, which DFT may not use (5 atoms): 7 s on 4 vCPUs (Intel Xeon).", "r²SCAN single point, 9 runs: from 10 s (5 atoms, 100 k-points, spin-polarised) to 58 s (10 atoms, 256 k-points, spin-polarised, light settings) on 4 vCPUs (Intel Xeon), summing to 4.2 min.", "r²SCAN single point, 3 runs (spin-polarised): from 12 s (10 atoms, 288 k-points, light settings) to 48 s (20 atoms, 392 k-points) on 16 vCPUs, summing to 82 s.", "r²SCAN relaxation (5 atoms, 512 k-points, spin-polarised, 6 steps): 37 s on 4 vCPUs (Intel Xeon).", "r²SCAN relaxation, 2 runs (spin-polarised): 12 s (10 atoms, 256 k-points, 5 steps) and 2.7 min (20 atoms, 392 k-points, 4 steps) on 16 vCPUs (Intel Xeon).", "r²SCAN single point with band energies (5 atoms, 1,568 k-points, bands at 210 k-points, spin-polarised): 13 s on 16 vCPUs (AMD EPYC).", "Together these used 92 vCPU-minutes."]}}